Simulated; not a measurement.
{"formula": "Cr16SiC4", "space_group": "C2/m", "property": "Bader charges", "method": {"name": "r²SCAN, with Bader's analysis of the density", "program": "our DFT code", "known_error": "In our tests on over 100 crystals, our DFT code's and VASP's mean charges of an element differed by 0.01 e in the median, and by about 0.3 e at most, in perchlorates, where our DFT code's match a calculation with all the electrons."}, "notes": ["Sites are numbered by element in the order of the structure's list, and are given only where an element's atoms differ by 0.05 e or more.", "A Bader charge is not an oxidation state: in a salt it's usually smaller, and in an alloy it also counts how the atoms share the space.", "Our own script averages the atoms' charges, and gives any maximum of the density on a bond between two like atoms of a non-metal or metalloid to those atoms.", "Electrons between the atoms, as in an electride, count as an atom's unless the density has a maximum there.", "The remaining notes are on the crystal's structure and ground state.", "r²SCAN puts the magnetic metals Cr, Fe and Co too low in energy beside many of their compounds, so one that has been made can seem unstable, most of all where that element is among its competing phases.", "r²SCAN can give a metal moments that are too large, or that the real one lacks, and can choose the wrong order.", "r²SCAN's large moments on Cr made several metals' volumes over 5% too large in our tests."], "structure": {"cell": {"a": 10.251, "b": 7.789, "c": 6.44, "beta": 118.33}, "sites": [["Cr", "4g", 0, 0.321, 0], ["Cr", "4i", 0.116, 0, 0.2183], ["Cr", "4i", 0.2933, 0, 0.7165], ["Cr", "4i", 0.4027, 0, 0.2482], ["Cr", "8j", 0.116, 0.2715, 0.4552], ["Cr", "8j", 0.1455, 0.1562, 0.8744], ["Si", "2c", 0, 0, 0.5], ["C", "8j", 0.21, 0.2287, 0.2165]], "relaxed_in": "r²SCAN", "starting_structure": "a guess, made by putting other elements into another crystal's structure, and relaxing or resizing it with learned potentials"}, "values": {"mean_charges_e": {"Cr": 0.48, "Si": -0.99, "C": -1.67}, "charges_of_unlike_sites_e": {"Cr1": 0.38, "Cr2": 0.65, "Cr3": 0.46, "Cr4": 0.47, "Cr5": 0.51, "Cr6": 0.43}, "mean_basin_volumes_Å3": {"Cr": 10.8, "Si": 14.6, "C": 9.9}}, "ground_state": {"method": "r²SCAN", "program": "our DFT code", "energy_above_hull_meV_per_atom": 102, "magnetic_order": "antiferromagnetic"}, "run_times": {"this_property": ["Our DFT code, r²SCAN single point with Bader charges (42 atoms, 240 k-points, spin-polarised): 4.9 min on 16 vCPUs (AMD EPYC)."]}}